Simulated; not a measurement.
{"material": "amorphous SiO₂/largely crystalline HfO₂ with an oxide layer of 75% Ga and 25% Be", "family": "dipole layers between amorphous silica and largely crystalline hafnia", "design": {"dopant": "Be", "codopant": "Ga", "share": 75}, "added_cations_1e14_per_cm2": {"Be": 1.81, "Ga": 5.44}, "method": "Learned potentials made this structure. NEP89 quenched the two films, and PET-MAD relaxed them, and then, with every mass set to 25 u, melted the middle of the stack at 5000 K, held it at 3200 K for 4.5 ps, cooled it to 1400 K in 9 ps and then to 100 K, and relaxed it. r²SCAN at 500 eV (PAW, Γ point, dipole correction) then relaxed it for up to 12 steps, towards 0.12 eV/Å. Atoms tagged 0 stayed where the potentials put them, and those tagged 2 moved as one body. The undoped stacks' and crystalline oxides' values were calculated beforehand in the DFT code, with the same PAW files. A threshold shift is the vacuum step of a blank, which is the same stack with a layer of HfO₂, less this stack's.", "check_against_measurements": "This method missed its check: for six elements, differences between mean shifts were 0.32 V off, where 0.25 was allowed and predicting no change gives 0.44. That supports a large change's direction, and not its size. The other quantities are unchecked. No measured shift was compared for Be. No measured shift was compared for Ga.", "limits": "There is no silicon channel, gate metal or fixed charge, and the layer was put at the interface by hand. The potentials have no explicit long-range electrostatics. PET-MAD's energies favour large dipoles more than r²SCAN's do, so it probably exaggerates differences between layers. The slab's free faces can set its gap. The melt's height is fixed by an assumed volume for each oxide, which the added thickness mostly repeats.", "note": "This is one small glass. Its step scatters from glass to glass by 0.6 to 1.2 V, depending on the layer, so only the mean of many is a prediction. A state's shares are as the DFT code divides it among the atoms, and another division would give other shares.", "zero_of_the_shifts": "The blank only adds HfO₂ to HfO₂, which should shift nothing, yet its vacuum step lies 0.26 ± 0.05 V from that of the stack with no layer, for an unknown cause. So the zero of these shifts is unsure by about that much, and those from the blank were mostly more negative than the measured ones.", "threshold_shift_of_all_cells_V": {"mean": 0.163, "standard_error": 0.08, "cells": 128, "mean_from_the_stack_with_no_layer": 0.428}, "r2SCAN": {"vacuum_step_hafnia_less_silica_eV": -0.879, "slab_gap_eV": 4.363, "highest_filled_state_shares": {"O": 0.94, "Si": 0.0, "Hf": 0.03, "Ga": 0.02, "Be": 0.01}, "lowest_empty_state_shares": {"O": 0.41, "Si": 0.01, "Hf": 0.55, "Ga": 0.04, "Be": 0.0}, "threshold_shift_V": 0.425, "largest_force_left_eV_per_angstrom": 0.11, "dopants": {"Be": {"effective_coordination_number": 3.13, "oxygen_bond_angstrom": 1.551, "share_of_its_oxygens_on_Si": 0.57, "share_of_its_oxygens_on_Hf": 0.86}, "Ga": {"effective_coordination_number": 4.22, "oxygen_bond_angstrom": 1.874, "share_of_its_oxygens_on_Si": 0.21, "share_of_its_oxygens_on_Hf": 0.79}}, "Si_O_Si_bridges": 42, "oxygens_on_one_Si": 12, "O_O_bonds": 0}, "structure_from_the_learned_potentials": {"cell_angstrom": [10.5, 10.5, 29.0], "elements": "O O Si Si Si O O O Si O O Si O O Si O Si O Si Si O O O O O Si O Si O O O O Si O Si Si O O Si O O O O Si O O O O O O Si O O Si O O O O O O Si O Si O Si Si O O O Si Si O O O O O O O Hf O O Hf O Hf O Hf Hf O Hf O Hf Hf O O Hf O O O Hf O O O O O O Hf O O Hf O O Hf O O Hf O Hf O Hf O Hf Hf Hf O Hf O Hf O O O Hf O O O O O O O O O Hf O O Hf O Ga O O Ga O Ga Be Ga O Ga O O Be Ga O O O O", "tags": "1110001110011001101110100001111000000010001001111010111100111110101110002211112111212211122112112221222112211121111121111221221112121211221111121111111111111111111", "positions_angstrom": [[6.166, 0.463, 11.385], [9.52, 0.602, 11.09], [0.605, 6.349, 11.503], [5.177, 0.056, 7.187], [10.236, 8.836, 7.573], [8.065, 0.122, 8.886], [0.855, 4.978, 12.386], [2.026, 9.526, 10.163], [7.726, 4.416, 14.242], [1.141, 4.42, 7.966], [4.697, 5.555, 6.006], [0.054, 3.941, 13.343], [7.192, 0.88, 16.32], [2.021, 5.082, 5.602], [1.091, 3.98, 6.4], [1.281, 7.711, 12.119], [6.074, 0.369, 13.025], [6.965, 6.523, 7.15], [9.008, 9.962, 10.033], [4.806, 4.093, 9.656], [1.21, 6.159, 9.982], [5.476, 10.496, 8.75], [7.921, 6.773, 9.504], [4.266, 1.364, 6.788], [8.49, 2.088, 7.157], [3.159, 6.142, 6.132], [2.283, 10.496, 5.816], [5.263, 0.949, 10.09], [4.484, 6.802, 18.088], [3.755, 0.807, 10.586], [1.757, 7.566, 17.424], [9.384, 10.019, 6.777], [2.674, 8.983, 6.33], [4.204, 9.258, 6.907], [2.622, 1.268, 6.8], [8.585, 3.684, 6.813], [8.774, 4.814, 7.994], [2.877, 6.382, 7.719], [2.324, 0.569, 9.908], [6.706, 0.15, 6.58], [2.934, 7.616, 5.448], [1.292, 8.655, 7.162], [0.968, 10.188, 12.559], [8.154, 0.487, 7.308], [1.854, 2.555, 6.222], [8.266, 8.862, 10.975], [3.22, 4.473, 9.502], [8.017, 5.492, 15.399], [5.4, 4.847, 10.94], [9.471, 7.399, 7.38], [5.685, 5.651, 12.294], [7.084, 4.106, 6.222], [6.788, 6.831, 11.913], [7.939, 1.474, 15.017], [7.588, 0.683, 13.654], [5.608, 9.437, 13.684], [10.009, 3.853, 5.967], [5.543, 4.683, 8.37], [2.282, 1.016, 15.309], [9.494, 6.581, 11.526], [8.094, 7.242, 11.024], [5.469, 7.163, 15.115], [0.357, 1.089, 11.89], [2.164, 1.002, 8.36], [4.834, 8.626, 14.874], [2.068, 5.464, 8.782], [1.354, 1.59, 10.739], [5.343, 2.542, 9.734], [6.427, 4.686, 13.36], [8.352, 6.4, 8.012], [6.032, 5.204, 6.896], [10.206, 9.215, 9.153], [9.396, 3.314, 21.907], [1.89, 10.174, 21.288], [9.691, 1.54, 19.826], [5.019, 4.707, 16.166], [0.41, 4.13, 14.972], [0.436, 7.123, 14.594], [3.332, 8.575, 21.737], [4.813, 3.645, 18.624], [0.071, 8.619, 19.235], [6.027, 7.239, 19.489], [9.974, 8.658, 23.552], [5.904, 3.71, 20.587], [1.92, 1.579, 23.213], [3.101, 1.538, 21.55], [3.428, 8.582, 17.829], [5.117, 5.7, 20.666], [1.306, 8.824, 14.177], [4.15, 3.356, 21.703], [8.707, 1.395, 21.703], [0.664, 0.056, 19.508], [0.28, 9.631, 15.535], [6.831, 4.73, 22.448], [5.945, 0.021, 20.628], [7.488, 3.29, 17.608], [9.787, 7.008, 21.666], [7.233, 7.721, 23.478], [5.958, 6.594, 22.527], [0.394, 1.105, 17.548], [9.901, 10.149, 21.412], [1.525, 3.53, 21.414], [2.001, 8.626, 23.367], [6.79, 2.025, 21.258], [2.302, 3.062, 17.497], [0.647, 6.901, 23.127], [1.744, 6.79, 21.428], [1.98, 1.802, 19.764], [3.492, 5.092, 17.711], [2.658, 5.058, 19.72], [1.913, 5.005, 23.436], [3.525, 1.606, 18.254], [9.873, 3.517, 17.982], [4.7, 1.818, 16.587], [6.74, 9.8, 17.512], [3.012, 3.408, 14.6], [8.74, 5.218, 21.668], [3.224, 8.616, 14.654], [0.954, 3.692, 19.339], [9.035, 10.102, 17.592], [1.076, 6.815, 19.357], [3.044, 5.151, 21.728], [0.532, 3.363, 23.108], [4.568, 1.394, 19.918], [8.403, 8.517, 22.073], [9.916, 1.398, 23.395], [1.093, 2.367, 15.968], [10.33, 5.212, 20.056], [5.231, 9.275, 18.913], [7.4, 10.311, 22.071], [0.696, 6.04, 16.139], [9.937, 5.188, 23.448], [7.75, 4.401, 19.99], [5.417, 8.366, 21.29], [7.446, 6.881, 21.052], [2.874, 8.118, 19.776], [3.962, 6.741, 22.788], [4.328, 10.498, 21.975], [5.039, 1.473, 13.546], [9.713, 6.504, 17.722], [8.729, 1.704, 17.978], [7.596, 8.611, 19.24], [7.0, 6.058, 18.04], [0.708, 10.248, 23.001], [7.641, 8.234, 16.621], [3.872, 1.831, 14.829], [8.975, 4.225, 13.237], [9.484, 1.532, 15.629], [8.482, 4.866, 18.3], [2.564, 10.346, 18.26], [6.814, 6.604, 16.219], [10.121, 0.038, 16.495], [5.828, 3.27, 16.958], [0.233, 2.327, 12.976], [9.029, 8.221, 18.063], [1.34, 5.206, 17.934], [4.943, 9.348, 16.389], [1.437, 9.066, 11.414], [3.893, 5.042, 14.597], [7.102, 0.757, 18.97], [7.367, 2.985, 14.938], [2.694, 5.724, 15.868], [4.273, 5.934, 13.043]]}, "structure_after_r2SCAN": {"cell_angstrom": [10.5, 10.5, 29.0], "elements": "O O Si Si Si O O O Si O O Si O O Si O Si O Si Si O O O O O Si O Si O O O O Si O Si Si O O Si O O O O Si O O O O O O Si O O Si O O O O O O Si O Si O Si Si O O O Si Si O O O O O O O Hf O O Hf O Hf O Hf Hf O Hf O Hf Hf O O Hf O O O Hf O O O O O O Hf O O Hf O O Hf O O Hf O Hf O Hf O Hf Hf Hf O Hf O Hf O O O Hf O O O O O O O O O Hf O O Hf O Ga O O Ga O Ga Be Ga O Ga O O Be Ga O O O O", "tags": "1110001110011001101110100001111000000010001001111010111100111110101110002211112111212211122112112221222112211121111121111221221112121211221111121111111111111111111", "positions_angstrom": [[6.269, 0.486, 11.232], [9.542, 0.615, 11.04], [0.662, 6.396, 11.436], [5.177, 0.056, 7.187], [10.236, 8.836, 7.573], [8.065, 0.122, 8.886], [0.961, 4.972, 12.215], [2.048, 9.505, 10.104], [7.88, 4.386, 13.975], [1.141, 4.42, 7.966], [4.697, 5.555, 6.006], [0.081, 3.939, 13.089], [7.354, 0.872, 16.071], [2.021, 5.082, 5.602], [1.091, 3.98, 6.4], [1.43, 7.692, 12.053], [6.147, 0.339, 12.845], [6.965, 6.523, 7.15], [9.008, 9.962, 10.018], [4.797, 4.107, 9.644], [1.18, 6.226, 9.894], [5.476, 10.496, 8.75], [7.958, 6.771, 9.508], [4.266, 1.364, 6.788], [8.49, 2.088, 7.157], [3.159, 6.142, 6.132], [2.283, 10.496, 5.816], [5.262, 0.964, 10.046], [4.495, 6.764, 17.714], [3.786, 0.747, 10.614], [1.809, 7.431, 17.133], [9.384, 10.019, 6.777], [2.674, 8.983, 6.33], [4.204, 9.258, 6.907], [2.622, 1.268, 6.8], [8.585, 3.684, 6.813], [8.774, 4.814, 7.994], [2.877, 6.382, 7.719], [2.367, 0.544, 9.889], [6.706, 0.15, 6.58], [2.934, 7.616, 5.448], [1.292, 8.655, 7.162], [0.984, 10.152, 12.5], [8.154, 0.487, 7.308], [1.854, 2.555, 6.222], [8.264, 8.883, 10.97], [3.214, 4.511, 9.539], [8.275, 5.467, 15.126], [5.496, 4.815, 10.893], [9.471, 7.399, 7.38], [5.732, 5.647, 12.236], [7.084, 4.106, 6.222], [6.832, 6.834, 11.889], [8.105, 1.367, 14.728], [7.678, 0.48, 13.455], [5.488, 9.445, 13.389], [10.009, 3.853, 5.967], [5.543, 4.683, 8.37], [2.359, 0.792, 14.941], [9.565, 6.675, 11.524], [8.136, 7.264, 11.017], [5.734, 7.18, 14.764], [0.393, 1.048, 11.819], [2.164, 1.002, 8.36], [4.931, 8.564, 14.643], [2.068, 5.464, 8.782], [1.409, 1.573, 10.71], [5.26, 2.541, 9.676], [6.475, 4.685, 13.299], [8.352, 6.4, 8.012], [6.032, 5.204, 6.896], [10.206, 9.215, 9.153], [9.377, 3.297, 21.55], [1.872, 10.157, 20.931], [9.75, 1.641, 19.509], [4.863, 4.553, 15.816], [0.358, 4.084, 14.714], [0.41, 7.151, 14.397], [3.314, 8.558, 21.38], [4.778, 3.643, 18.322], [0.143, 8.568, 18.935], [5.996, 7.22, 19.136], [9.956, 8.641, 23.194], [5.882, 3.688, 20.27], [1.902, 1.562, 22.856], [3.083, 1.521, 21.193], [3.432, 8.517, 17.467], [5.101, 5.691, 20.315], [1.403, 8.815, 14.13], [4.131, 3.339, 21.346], [8.689, 1.378, 21.345], [0.639, 0.046, 19.115], [0.415, 9.496, 15.57], [6.813, 4.714, 22.09], [5.916, 0.007, 20.308], [7.431, 3.292, 17.235], [9.768, 6.991, 21.309], [7.215, 7.704, 23.121], [5.939, 6.578, 22.169], [0.494, 1.226, 17.232], [9.882, 10.132, 21.054], [1.507, 3.513, 21.056], [1.983, 8.609, 23.01], [6.766, 2.015, 20.95], [2.361, 3.02, 17.069], [0.629, 6.884, 22.77], [1.726, 6.773, 21.071], [1.981, 1.783, 19.415], [3.422, 5.065, 17.355], [2.626, 5.038, 19.362], [1.895, 4.988, 23.079], [3.482, 1.539, 17.928], [9.79, 3.568, 17.628], [4.738, 1.695, 16.312], [6.81, 9.796, 17.25], [2.902, 3.195, 14.252], [8.722, 5.201, 21.311], [3.304, 8.426, 14.66], [0.883, 3.626, 18.988], [9.227, 10.191, 17.508], [1.093, 6.742, 19.025], [3.026, 5.134, 21.37], [0.514, 3.346, 22.75], [4.558, 1.377, 19.57], [8.385, 8.5, 21.716], [9.898, 1.381, 23.038], [1.211, 2.282, 15.508], [10.313, 5.155, 19.743], [5.26, 9.266, 18.584], [7.382, 10.294, 21.714], [0.552, 5.923, 15.842], [9.918, 5.172, 23.091], [7.709, 4.394, 19.622], [5.399, 8.349, 20.932], [7.423, 6.867, 20.693], [2.937, 8.067, 19.43], [3.944, 6.724, 22.431], [4.31, 10.482, 21.618], [5.249, 1.548, 13.396], [9.711, 6.501, 17.447], [8.722, 1.766, 17.691], [7.618, 8.571, 18.869], [7.008, 6.101, 17.625], [0.69, 10.231, 22.644], [7.874, 8.36, 16.257], [3.93, 1.696, 14.563], [9.032, 4.282, 12.839], [9.659, 1.34, 15.26], [8.42, 4.875, 17.948], [2.541, 10.275, 17.933], [7.107, 6.722, 15.846], [10.229, 0.084, 16.306], [5.74, 3.236, 16.709], [0.275, 2.306, 12.88], [9.136, 8.259, 17.761], [1.281, 5.118, 17.603], [5.095, 9.322, 16.109], [1.511, 9.047, 11.376], [3.74, 4.871, 14.302], [7.127, 0.768, 18.68], [7.69, 2.904, 14.574], [2.561, 5.597, 15.516], [4.27, 5.887, 12.892]]}, "run_times": ["melt and quench of 2 cells with the learned potential PET-MAD, 64 runs (163 atoms): 2,956 to 6,486 s each on 4 vCPUs (AMD EPYC).", "r²SCAN relaxation, 128 runs (163 atoms): 114 to 1,093 s each on 16 vCPUs (AMD EPYC, Intel Xeon).", "HSE06 single point, 4 runs (163 atoms): 380 to 1,127 s each on 16 vCPUs (AMD EPYC, Intel Xeon)."]}